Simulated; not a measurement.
{"formula": "YPdGe", "space_group": "Imm2", "property": "surface energy and work function", "of": {"face": "(0 1 0)", "terminations": ["Pd, with Ge at 0.20 Å beneath it as cut", "2 Y, with PdGe at 1.42 Å beneath it as cut"]}, "method": {"name": "r²SCAN on a slab", "program": "dft", "known_error": "In our r²SCAN tests, work functions were 0.2 eV too low on average and up to 0.7 (37 faces of 16 crystals), and five elements' mean surface energies within 21% of measurement; compounds' are untested."}, "notes": ["The surface stress is rough: in our test on one face of a metal, it went from 0.8 to 1.9 N/m with the mesh and the thickness.", "The cut breaks 18.1 Y–Ge (3.06 to 3.26 Å), 18.1 Y–Pd (2.96 to 3.15 Å), 6.0 Pd–Ge (2.77 to 2.92 Å) and 6.0 Y–Y (3.57 Å) bonds per nm², for the two new faces together.", "The slab's two sides differ, so its energy and stress are their means, and any pair of numbers is in the order of the terminations.", "The slab is bare and stoichiometric. A learned potential (PET-OMat) chose its cut and starting positions, from which r²SCAN relaxed it, with its middle held. A reconstruction may have been missed, and no other thickness was tried."], "values": {"mean_surface_energy_J_per_m2": 1.53, "work_function_eV": [4.79, 3.2], "mean_tensile_surface_stress_averaged_over_directions_N_per_m": 1.0, "outer_atoms_move_out_from_slab_middle_A": [{"Pd": -0.32}, {"Y": -0.11}]}, "structure": {"cell": {"a": 4.379, "b": 21.073, "c": 7.587}, "sites": [["Y", "2a", 0, 0, 0], ["Y", "2b", 0, 0.5, 0.0838], ["Y", "4d", 0, 0.1665, 0.0839], ["Y", "4d", 0, 0.3327, 0.0083], ["Pd", "4d", 0, 0.0719, 0.3725], ["Pd", "4d", 0, 0.233, 0.7164], ["Pd", "4d", 0, 0.396, 0.3768], ["Ge", "4d", 0, 0.0944, 0.7044], ["Ge", "4d", 0, 0.2647, 0.3872], ["Ge", "4d", 0, 0.4356, 0.7038]], "relaxed_in": "r²SCAN", "starting_structure": "a calculated one from the Materials Project", "slab": {"atoms": 18, "thickness_A": 10.5, "surface_cell": {"a": 4.38, "b": 7.59, "gamma": 90.0}}}, "ground_state": {"method": "r²SCAN", "program": "dft", "energy_above_hull_meV_per_atom": 0, "magnetic_order": "none"}, "notes_on_the_results": {"notes": ["Another cut of this face gives 1.5 J/m², as the mean of its two sides."]}, "run_times": {"this_property": ["The learned potential PET-OMat, first guess at the structure, which DFT may not use (18 atoms): 9 s on 4 vCPUs (AMD EPYC).", "The learned potential PET-OMat, screening and relaxations of candidate slabs, 3 runs (at most 112 atoms): from 44 s (1 face) to 3.5 min (15 faces) on 16 vCPUs, summing to 5.0 min.", "r²SCAN relaxation in a fixed cell (36 atoms, 27 k-points, cell with vacuum, 5 steps): 75 s on 16 vCPUs (AMD EPYC).", "r²SCAN single point, 3 runs: from 92 s (18 atoms, 728 k-points) to 2.6 min (18 atoms, 676 k-points) on 16 vCPUs (AMD EPYC), summing to 6.2 min.", "r²SCAN relaxation in a fixed cell, 3 runs (cell with vacuum): from 35 s (18 atoms, 45 k-points, 5 steps) to 2.0 min (90 atoms, 10 k-points, 5 steps) on 16 vCPUs (AMD EPYC), summing to 3.4 min.", "r²SCAN single point, 5 runs: from 37 s (36 atoms, 56 k-points, cell with vacuum) to 3.7 min (90 atoms, 24 k-points, cell with vacuum) on 16 vCPUs (AMD EPYC), summing to 9.5 min.", "Together these used 6.8 vCPU-hours.", "These runs were for 4 cuts of its faces together."]}}